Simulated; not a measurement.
{"formula": "Na2IrO3", "space_group": "C2/m", "property": "electric field gradients and quadrupole couplings", "method": {"name": "r²SCAN", "program": "dft", "known_error": "These runs use the DFT code's usual PAW data, as the ground state did."}, "notes": ["The gradients are for atoms at rest. Vzz is the tensor's principal value of largest size. A coupling is the size of eQVzz/h, for the isotope's tabulated quadrupole moment Q (Stone, IAEA, INDC(NDS)-0833, 2021). A site's number counts its element's sites in the structure's order.", "Spin–orbit coupling is left out, which can move the gradients at and beside Ir. In our tests it moved some heavy elements' by next to nothing, and Bi's in Bi₂Se₃ by over half.", "The gradients are those of the magnetic state, whose order, uneven filling of the orbitals or slight distortion can give a site a gradient or an asymmetry that the structure's symmetry forbids. Where it makes a site's atoms differ, the largest is given. An NQR line leaves out the hyperfine field of that order, which would split it.", "The gradient at Ir depends on how its open d shell is filled, which spin–orbit coupling, left out here, can change. In our tests on four salts of Fe with nearly degenerate d orbitals, the splittings were mostly 1.6 to 3 times too large.", "The remaining notes are on the crystal's structure and ground state.", "Without a U, r²SCAN can turn an insulating oxide or halide with moments into a metal.", "The magnetic orders were compared without spin–orbit coupling, which is strong on Ir, and can change which is lowest.", "r²SCAN can give a metal moments that are too large, or that the real one lacks, and can choose the wrong order."], "caution": "Some of these results are doubtful; see the notes after them.", "structure": {"cell": {"a": 5.471, "b": 9.458, "c": 5.545, "beta": 109.6}, "sites": [["Na", "2a", 0, 0, 0], ["Na", "2d", 0, 0.5, 0.5], ["Na", "4g", 0, 0.3404, 0], ["Ir", "4h", 0, 0.167, 0.5], ["O", "4i", 0.2025, 0, 0.707], ["O", "8j", 0.2456, 0.1848, 0.2948]], "relaxed_in": "r²SCAN", "starting_structure": "a calculated one from the Materials Project"}, "values": {"sites": {"Na1": {"Vzz_1e21_V_per_m2": -2.07, "asymmetry": 0.2, "isotope": "23Na", "quadrupole_coupling_size_MHz": 5.21, "highest_NQR_line_MHz": 2.62}, "Na2": {"Vzz_1e21_V_per_m2": 1.17, "asymmetry": 0.03, "isotope": "23Na", "quadrupole_coupling_size_MHz": 2.95, "highest_NQR_line_MHz": 1.48}, "Na3": {"Vzz_1e21_V_per_m2": -1.15, "asymmetry": 0.97, "isotope": "23Na", "quadrupole_coupling_size_MHz": 2.88, "highest_NQR_line_MHz": 1.65}, "Ir": {"Vzz_1e21_V_per_m2": -10.5, "asymmetry": 0.09, "Vzz_axis": "at 60° to its shortest bond (to O)", "isotope": "191Ir", "quadrupole_coupling_size_MHz": 206, "highest_NQR_line_MHz": 103}, "O1": {"Vzz_1e21_V_per_m2": -8.83, "asymmetry": 0.65, "isotope": "17O", "quadrupole_coupling_size_MHz": 5.47, "highest_NQR_line_MHz": 1.53}, "O2": {"Vzz_1e21_V_per_m2": -8.74, "asymmetry": 0.73, "isotope": "17O", "quadrupole_coupling_size_MHz": 5.41, "highest_NQR_line_MHz": 1.5}}}, "ground_state": {"method": "r²SCAN", "program": "dft", "energy_above_hull_meV_per_atom": 8, "magnetic_order": "antiferromagnetic", "kind_of_order_is_decided_in_this_method": false}, "notes_on_the_results": {"notes": ["By Löwdin's projections in the DFT code, Ir's d orbitals hold 7.10 electrons, and dxy + dx²−y² − (dxz + dyz)/2 − dz² is −0.29, with z along the axis of Vzz. These counts move charge from anions to cations, so they compare only between sites with like neighbours, and to about 0.03 electron. A positive imbalance makes Vzz more positive, but uneven p orbitals, which aren't counted, often outweigh it.", "The gradient at Ir is less sure than the known error says.", "At Na1, Na2, Na3, O1 and O2, a coarser mesh of k-points may change the gradient by up to a quarter, or by 0.04 × 10²¹ V/m² where it is small.", "Where the asymmetry is near 1, Vzz's sign and axis say little.", "The remaining notes are on the crystal's structure and ground state.", "The magnetic order is undecided, since the lowest states are too close to rank with confidence.", "We don't give the band gap with spin–orbit coupling, which is in doubt."]}, "run_times": {"this_property": ["r²SCAN single point with electric field gradients (24 atoms, 735 k-points, spin-polarised): 50 s on 16 vCPUs (Intel Xeon).", "r²SCAN single point with electric field gradients on a coarser k-mesh as a check (24 atoms, 384 k-points, spin-polarised): 96 s on 16 vCPUs (Intel Xeon).", "r²SCAN single point (24 atoms, 405 k-points, spin-polarised): 41 s on 16 vCPUs (AMD EPYC).", "Together these used 50 vCPU-minutes."]}}